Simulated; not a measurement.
{"formula": "RbPtP", "space_group": "P-6m2", "property": "band gap", "method": {"name": "HSE06, without phonons or spin–orbit coupling", "program": "dft", "known_error": "In our tests HSE06 closed several narrow gaps, of up to 0.3 eV, and an optical one of 0.75 eV. A zero can also be false where the real crystal has a lower symmetry."}, "caution": "The crystal's structure or ground state is in some doubt; see the notes after the results.", "structure": {"cell": {"a": 3.963, "c": 5.531}, "sites": [["Rb", "1a", 0, 0, 0], ["Pt", "1d", "1/3", "2/3", 0.5], ["P", "1f", "2/3", "1/3", 0.5]], "relaxed_in": "r²SCAN+rVV10", "starting_structure": "a calculated one, made by putting other elements into a structure from the Materials Project or the Crystallography Open Database and relaxing it with the learned potential PET-OMat"}, "values": {"band_gap_eV": 0.0, "band_gap_with_spin_orbit_eV": null}, "ground_state": {"method": "r²SCAN+rVV10", "program": "dft", "energy_above_hull_meV_per_atom": 130, "band_gap_eV": 0.0, "band_gap_with_spin_orbit_eV": 0.0, "magnetic_order": "none"}, "notes_on_the_results": {"notes": ["HSE06 with spin–orbit coupling wasn't run, since so plain a metal would have no gap with it either.", "The remaining notes are on the crystal's structure and ground state.", "The crystal lies 130 meV per atom above another structure of this formula, one from Alexandria in space group P2_1/c.", "Spin–orbit coupling takes the ground state's density of states at the Fermi level from 0.78 to 0.53 per eV per atom. So large a change may come from a sharp peak, and is then unreliable."]}, "run_times": {"this_property": ["HSE06 single point with band energies (3 atoms, 245 k-points, bands at 11 k-points): 15 s on 16 vCPUs (Intel Xeon)."]}}